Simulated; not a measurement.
{"formula": "V3FeGa2", "space_group": "Cmmm", "property": "Bader charges", "method": {"name": "r²SCAN, with Bader's analysis of the density", "program": "our DFT code", "known_error": "In our tests on over 100 crystals, our DFT code's and VASP's mean charges of an element differed by 0.01 e in the median, and by about 0.3 e at most, in perchlorates, where our DFT code's match a calculation with all the electrons."}, "notes": ["Sites are numbered by element in the order of the structure's list, and are given only where an element's atoms differ by 0.05 e or more.", "A Bader charge is not an oxidation state: in a salt it's usually smaller, and in an alloy it also counts how the atoms share the space.", "Our own script averages the atoms' charges, and gives any maximum of the density on a bond between two like atoms of a non-metal or metalloid to those atoms.", "Electrons between the atoms, as in an electride, count as an atom's unless the density has a maximum there.", "The remaining notes are on the crystal's structure and ground state.", "r²SCAN puts the magnetic metals Cr, Fe and Co too low in energy beside many of their compounds, so one that has been made can seem unstable, most of all where that element is among its competing phases.", "r²SCAN can give a metal moments that are too large, or that the real one lacks, and can choose the wrong order."], "structure": {"cell": {"a": 3.975, "b": 10.277, "c": 8.042}, "sites": [["V", "4k", 0, 0, 0.2463], ["V", "8n", 0, 0.3298, 0.2496], ["Fe", "4i", 0, 0.1668, 0], ["Ga", "2b", 0.5, 0, 0], ["Ga", "2c", 0.5, 0, 0.5], ["Ga", "4j", 0, 0.1655, 0.5]], "relaxed_in": "r²SCAN", "starting_structure": "a calculated one from the Alexandria database"}, "values": {"mean_charges_e": {"V": 0.6, "Fe": -0.47, "Ga": -0.67}, "charges_of_unlike_sites_e": {"Ga1": -0.72, "Ga2": -0.68, "Ga3": -0.64}, "mean_basin_volumes_Å3": {"V": 11.8, "Fe": 14.6, "Ga": 16.1}}, "ground_state": {"method": "r²SCAN", "program": "our DFT code", "energy_above_hull_meV_per_atom": 59, "magnetic_order": "antiferromagnetic"}, "run_times": {"this_property": ["Our DFT code, r²SCAN single point with Bader charges (24 atoms, 320 k-points, spin-polarised): 44 s on 16 vCPUs (AMD EPYC)."]}}